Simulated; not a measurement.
{"formula": "Sr2CaBN3", "space_group": "P4/mmm", "property": "surface energy and band edges", "of": {"face": "(1 1 0)", "termination": "Sr2CaBN3, with Sr2CaBN3 at 2.63 Å beneath it as cut"}, "method": {"name": "r²SCAN on a slab, with HSE06 for the band edges that are marked so", "program": "dft", "known_error": "In our tests on ten faces, ionisation energies were on average 0.4 eV off in HSE06 and 0.8 in r²SCAN, and up to 1.1 and 1.7 too low (MgO), and seven faces' affinities 0.3 and 0.4 eV off on average, and up to 0.9 and 1.2; the surface energy is untested."}, "notes": ["The band edges are the crystal's own, and leave out the face's states in the gap.", "The cut breaks 9.1 Sr–N (2.67 Å) and 4.5 Ca–N (2.63 Å) bonds per nm², for the two new faces together.", "The slab is bare and stoichiometric. A learned potential (PET-OMat) chose its cut and starting positions, from which r²SCAN relaxed it, with its middle held. A reconstruction may have been missed.", "The remaining notes are on the crystal's structure and ground state.", "The gap in r²SCAN is typically 20 to 30% too narrow, by our tests."], "caution": "Some of these results are doubtful; see the notes after them.", "structure": {"cell": {"a": 3.716, "c": 8.379}, "sites": [["Sr", "2g", 0, 0, 0.2849], ["Ca", "1c", 0.5, 0.5, 0], ["B", "1d", 0.5, 0.5, 0.5], ["N", "1a", 0, 0, 0], ["N", "2h", 0.5, 0.5, 0.3392]], "relaxed_in": "r²SCAN", "starting_structure": "a calculated one, made by putting other elements into a structure from the Materials Project or the Crystallography Open Database and relaxing it with the learned potential PET-OMat", "slab": {"atoms": 42, "thickness_A": 15.8, "surface_cell": {"a": 5.25, "b": 8.38, "gamma": 90.0}}}, "values": {"surface_energy_J_per_m2": 0.55, "ionisation_energy_eV": 2.35, "electron_affinity_eV": 1.11, "ionisation_energy_hse06_eV": 2.64, "electron_affinity_hse06_eV": 0.94, "gap_at_face_eV": 1.02, "empty_surface_states_below_conduction_bottom_eV": 0.21, "tensile_surface_stress_averaged_over_directions_N_per_m": 1.5, "outer_atoms_move_out_from_slab_middle_A": {"Ca": -0.32, "B": 0.03, "N": {"least": -0.27, "greatest": -0.02}, "Sr": 0.09}}, "ground_state": {"method": "r²SCAN", "program": "dft", "energy_above_hull_meV_per_atom": 18, "magnetic_order": "none"}, "notes_on_the_results": {"notes": ["Those differ slightly, which adds to the error of any difference between the runs, and can by itself fail a check.", "The lowest of the face's empty states lies only 1.32 eV under the vacuum level, and so may reach well outside the face."]}, "run_times": {"this_property": ["The learned potential PET-OMat, first guess at the structure, which DFT may not use (7 atoms): 8 s on 4 vCPUs (AMD EPYC).", "The learned potential PET-OMat, screening and relaxations of candidate slabs, 3 runs (at most 128 atoms): from 96 s (1 face) to 15 min (13 faces) on 16 vCPUs (AMD EPYC), summing to 20 min.", "r²SCAN relaxation in a fixed cell, 7 runs (cell with vacuum): from 14 s (28 atoms, 8 k-points, 5 steps) to 3.2 min (84 atoms, 20 k-points, 12 steps) on 16 vCPUs (AMD EPYC), summing to 6.1 min.", "r²SCAN single point, 5 runs: from 6 s (7 atoms, 120 k-points) to 30 s (42 atoms, 12 k-points, cell with vacuum) on 4 vCPUs (AMD EPYC), summing to 81 s.", "r²SCAN single point, 4 runs: from 12 s (56 atoms, 9 k-points, cell with vacuum) to 42 s (84 atoms, 16 k-points, cell with vacuum) on 16 vCPUs (AMD EPYC), summing to 1.8 min.", "r²SCAN single point with band energies, 2 runs (cell with vacuum): 24 s (42 atoms, 12 k-points, bands at 22 k-points) and 67 s (84 atoms, 16 k-points, bands at 15 k-points) on 16 vCPUs (AMD EPYC).", "r²SCAN single point with band energies, 2 runs (7 atoms, bands at 1 k-point): 5 s (64 k-points) and 7 s (128 k-points) on 4 vCPUs.", "HSE06 single point with band energies (7 atoms, 128 k-points, bands at 1 k-point): 12 s on 16 vCPUs (AMD EPYC).", "HSE06 single point, 2 runs (cell with vacuum): 23 s (28 atoms, 6 k-points) and 93 s (56 atoms, 9 k-points) on 16 vCPUs (AMD EPYC).", "r²SCAN single point, 3 runs (cell with vacuum): from 61 s (56 atoms, 12 k-points) to 3.3 min (84 atoms, 45 k-points) on 16 vCPUs (AMD EPYC), summing to 5.9 min.", "HSE06 single point, unfinished (56 atoms, 12 k-points, cell with vacuum): 5.0 h on 16 vCPUs (AMD EPYC).", "Together these used 90 vCPU-hours.", "These runs were for 3 cuts of its faces together."]}}